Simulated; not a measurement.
{"formula": "Co2(C10H8N2)(C7H3O4N)2·8H2O", "space_group": "P-1", "property": "a calculation that gave no result", "of": {"calculation": "a calculation of field gradients", "settings": {"element": "Co", "spin_orbit": false}}, "method": {"name": "a calculation of field gradients, for the crystal as relaxed in r²SCAN+rVV10", "program": "dft"}, "notes": ["The remaining notes are on the crystal's structure and ground state.", "Without a U, the gap in r²SCAN+rVV10 of a compound with moments on an open d shell can be several times too narrow.", "r²SCAN+rVV10 can choose the wrong magnetic order, or give one to a crystal that really has none."], "structure": {"cell": {"a": 6.182, "b": 9.35, "c": 11.965, "alpha": 83.63, "beta": 82.44, "gamma": 83.67}, "sites": [["N", "2i", 0.1072, 0.2744, 0.245], ["N", "2i", 0.0975, 0.8297, 0.3332], ["H", "2i", 0.0245, 0.0478, 0.8852], ["H", "2i", 0.013, 0.113, 0.0757], ["H", "2i", 0.2383, 0.1204, 0.6469], ["H", "2i", 0.2838, 0.5687, 0.0881], ["H", "2i", 0.2702, -0.0095, 0.4905], ["H", "2i", 0.2692, 0.7898, 0.0166], ["H", "2i", 0.32, 0.342, 0.5282], ["H", "2i", 0.3726, 0.5203, 0.4278], ["H", "2i", 0.3583, 0.5019, 0.7422], ["H", "2i", 0.4093, 0.3186, 0.1618], ["H", "2i", 0.4138, 0.1116, 0.4194], ["H", "2i", 0.4259, 0.7551, 0.3201], ["H", "2i", 0.5057, 0.7841, 0.0508], ["H", "2i", 0.4983, 0.0829, 0.1165], ["H", "2i", 0.5375, 0.9261, 0.1792], ["Co", "2i", 0.1496, 0.0478, 0.2819], ["C", "2i", 0.0202, 0.5674, 0.4639], ["C", "2i", 0.0496, 0.4468, 0.8342], ["C", "2i", 0.1068, 0.2021, 0.627], ["C", "2i", 0.1035, 0.675, 0.7276], ["C", "2i", 0.1514, 0.3286, 0.5613], ["C", "2i", 0.1692, 0.5018, 0.1399], ["C", "2i", 0.1372, 0.2957, 0.8739], ["C", "2i", 0.1877, 0.5378, 0.766], ["C", "2i", 0.2409, 0.3623, 0.1814], ["C", "2i", 0.2314, 0.5975, 0.4167], ["C", "2i", 0.2401, 0.776, 0.6486], ["C", "2i", 0.2626, 0.7289, 0.3544], ["O", "2i", 0.0258, 0.9528, 0.8572], ["O", "2i", 0.009, 0.2171, 0.9385], ["O", "2i", 0.1378, 0.896, 0.6149], ["O", "2i", 0.3383, 0.0253, 0.4151], ["O", "2i", 0.3322, 0.2556, 0.8389], ["O", "2i", 0.4228, 0.7946, 0.9858], ["O", "2i", 0.4429, 0.0167, 0.1822], ["O", "2i", 0.4361, 0.7372, 0.6194]], "relaxed_in": "r²SCAN+rVV10", "starting_structure": "a measured one from the Crystallography Open Database"}, "ground_state": {"method": "r²SCAN+rVV10", "program": "dft", "energy_above_hull_meV_per_atom": 143, "magnetic_order": "antiferromagnetic"}, "notes_on_the_results": {"notes": ["The electrons settled in another state when they were calculated again.", "The remaining notes are on the crystal's structure and ground state.", "Its volume ends 7% smaller than in the measured structure from which it began. The calculation leaves out thermal and zero-point expansion."]}, "run_times": {"this_calculation": ["r²SCAN+rVV10 single point with electric field gradients, 3 runs (76 atoms, 64 k-points, spin-polarised): 10 to 20 min each on 16 vCPUs (Intel Xeon), summing to 44 min."]}}